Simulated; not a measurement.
{"formula": "Ti3Co5B2", "space_group": "P4/mbm", "property": "electric field gradients and quadrupole couplings", "method": {"name": "r²SCAN", "program": "dft", "known_error": "In our tests on 74 crystals, none a known magnet or with a U, 83 quadrupole couplings lay typically 10% from the measured ones, but small ones can be far off, and in four salts with nearly degenerate d orbitals Fe's Mössbauer splittings were mostly 1.6 to 3 times too large."}, "notes": ["The gradients are for atoms at rest. Vzz is the tensor's principal value of largest size. A coupling is the size of eQVzz/h, for the isotope's tabulated quadrupole moment Q (Stone, IAEA, INDC(NDS)-0833, 2021). A site's number counts its element's sites in the structure's order.", "The remaining notes are on the crystal's structure and ground state.", "r²SCAN puts the magnetic metals Cr, Fe and Co too low in energy beside many of their compounds, so one that has been made can seem unstable, most of all where that element is among its competing phases.", "r²SCAN can give a metal moments that are too large, or that the real one lacks, and can choose the wrong order."], "caution": "Some of these results are doubtful; see the notes after them.", "values": {"sites": {"Ti1": {"Vzz_1e21_V_per_m2": -2.2, "asymmetry": 0.41, "isotope": "49Ti", "quadrupole_coupling_size_MHz": 13.2, "highest_NQR_line_MHz": 2.77}, "Ti2": {"Vzz_1e21_V_per_m2": 1.32, "asymmetry": 0.14, "isotope": "49Ti", "quadrupole_coupling_size_MHz": 7.88, "highest_NQR_line_MHz": 1.68}, "Co1": {"Vzz_1e21_V_per_m2": 6.32, "asymmetry": 0.87, "isotope": "59Co", "quadrupole_coupling_size_MHz": 64.2, "highest_NQR_line_MHz": 12.6}, "Co2": {"Vzz_1e21_V_per_m2": 3.85, "asymmetry": 0.51, "isotope": "59Co", "quadrupole_coupling_size_MHz": 39.1, "highest_NQR_line_MHz": 8.15}, "B": {"Vzz_1e21_V_per_m2": -0.18, "asymmetry": 0.31, "isotope": "11B", "quadrupole_coupling_size_MHz": 0.18, "highest_NQR_line_MHz": 0.091}}}, "structure": {"cell": {"a": 8.576, "c": 2.943}, "sites": [["Ti", "2a", 0, 0, 0], ["Ti", "4g", 0.1749, 0.6749, 0], ["Co", "2c", 0, 0.5, 0.5], ["Co", "8j", 0.0692, 0.2201, 0.5], ["B", "4g", 0.3784, 0.8784, 0]], "relaxed_in": "r²SCAN", "starting_structure": "a measured one from the Crystallography Open Database"}, "ground_state": {"method": "r²SCAN", "program": "dft", "energy_above_hull_meV_per_atom": 15, "magnetic_order": "antiferromagnetic"}, "notes_on_the_results": {"notes": ["By Löwdin's projections, B's p orbital along the axis of Vzz holds 0.95 electrons, and the two across it 0.99 each on average. These counts move charge from anions to cations, so they compare only between sites with like neighbours, and to about 0.03 electron. In our tests an imbalance of under 0.2 electron followed the gradient poorly.", "At Ti1, Ti2, Co1 and Co2, a coarser mesh of k-points may change the gradient by up to a quarter, or by 0.04 × 10²¹ V/m² where it is small.", "The gradients are those of the magnetic state, whose order, uneven filling of the orbitals or slight distortion can give a site a gradient or an asymmetry that the structure's symmetry forbids. Where it makes a site's atoms differ, the largest is given. Vzz runs from −0.183 to +0.161 at B, from +0.87 to +1.32 at Ti2, from +4.87 to +6.32 at Co1 and from +3.03 to +3.85 at Co2. An NQR line leaves out the hyperfine field of that order, which would split it.", "Where the asymmetry is near 1, Vzz's sign and axis say little.", "The remaining notes are on the crystal's structure and ground state.", "In its magnetic order, a distortion strains the crystal by up to 1.0% and shifts atoms by up to 0.02 Å, which is averaged out in the structure that is given."]}, "run_times": {"this_property": ["r²SCAN single point with electric field gradients, with its SCF unconverged (40 atoms, 216 k-points, spin-polarised): 7.0 min on 16 vCPUs (AMD EPYC).", "r²SCAN single point with electric field gradients, 2 runs (40 atoms, spin-polarised): 2.9 min (216 k-points) and 3.3 min (126 k-points) on 16 vCPUs (AMD EPYC).", "r²SCAN single point (40 atoms, 192 k-points, spin-polarised): 23 min on 32 vCPUs (AMD EPYC).", "Together these used 16 vCPU-hours."]}}